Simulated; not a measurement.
{"formula": "SrSb2F12", "space_group": "P-1", "property": "point defect", "of": {"defect": "F vacancy", "site": ["F", "2i", 0.4425, 0.7946, 0.0872]}, "method": {"name": "r²SCAN+rVV10 supercell at one k-point, searched from several starting structures in PBEsol, corrected for its size, and set against HSE06's band edges", "program": "VASP 6.6.1, with our DFT code for the band edges and the permittivity, and pydefect 0.10.1 for the correction", "known_error": "Seven anion vacancies' levels were 0.6 eV from measured ones on average; formation energies were 0.5 eV off for Schottky and Frenkel pairs, nearly all in halides, and a like calculation of neutral oxygen vacancies was 0.8 eV off."}, "notes": ["The remaining notes are on the crystal's structure and ground state.", "The gap of a halide in r²SCAN+rVV10 is typically 25 to 35% too narrow, by our tests."], "caution": "Some of these results are doubtful; see the notes after them.", "structure": {"cell": {"a": 4.785, "b": 4.815, "c": 8.762, "alpha": 100.92, "beta": 91.37, "gamma": 97.77}, "sites": [["Sr", "1a", 0, 0, 0], ["Sb", "2i", 0.4113, 0.3062, 0.7246], ["F", "2i", 0.1704, 0.9541, 0.717], ["F", "2i", 0.1295, 0.4531, 0.8615], ["F", "2i", 0.2404, 0.4049, 0.555], ["F", "2i", 0.3559, 0.3358, 0.2115], ["F", "2i", 0.3041, 0.8594, 0.3832], ["F", "2i", 0.4425, 0.7946, 0.0872]], "relaxed_in": "r²SCAN+rVV10", "starting_structure": "a guess, made by putting other elements into another crystal's structure, and relaxing or resizing it with learned potentials"}, "values": {"host_band_gap_eV": 7.24, "stable_charges": [1, 0, -1], "further_charges_may_be_stable": true, "transition_levels": [{"charges": "+1/0", "above_valence_band_eV": 5.12, "below_conduction_band_eV": 2.12}, {"charges": "0/-1", "above_valence_band_eV": 5.16, "below_conduction_band_eV": 2.08}], "formation_energy_with_fermi_level_at_valence_band_top_eV": {"+1": -2.93, "0": 2.19, "-1": 7.35}, "formation_energy_with_fermi_level_in_mid_gap_eV": 0.69, "growth_for_these_energies": {"favours_the_defect": "most", "chemical_potentials_from_elements_at_0_K_eV": {"F": -2.62}, "in_equilibrium_with": ["solid SbF₃ from the Materials Project", "solid SrSbF₅ from the Materials Project"]}, "opposite_growth": {"chemical_potentials_from_elements_at_0_K_eV": {"F": -1.09}, "in_equilibrium_with": ["F₂ gas at 1000 K and 1 bar"], "adds_to_formation_energy_eV": 1.53}, "unpaired_electrons": {"+1": 0, "0": 1, "-1": 0}, "capture_of_a_carrier": {"charge_before": 0, "captures": "hole", "zero_phonon_line_eV": 5.12, "relaxation_energy_eV": 1.63, "mean_phonon_energy_meV": 58, "huang_rhys_factor": 28.1, "classical_barrier_to_nonradiative_capture_eV": 1.88, "emission_peak_if_radiative_eV": 3.49, "emission_width_at_300_K_eV": 0.8}}, "ground_state": {"method": "r²SCAN+rVV10", "program": "our DFT code", "energy_above_hull_meV_per_atom": 0, "magnetic_order": "none"}, "notes_on_the_results": {"notes": ["Charges from +1 to −1 were calculated, in a supercell of 60 atoms whose images lie 9.6 Å apart. There, at one mean-value k-point, away from Γ, VASP relaxed seven defect structures with PBEsol, and then, with r²SCAN+rVV10, the best at each charge that the defect held. A relaxation stops, often at its first step in the second functional, once it is predicted to gain under 4 meV more in the first or 8 meV in the second, and that gain is counted. One that runs out of steps may have up to 50 meV left. The size correction (after Kumagai and Oba) uses a static permittivity of 5.1 to 7.5 by axis. Of three sites it is on the one that is lowest at a charge of +1, by 0.05 and 0.50 eV in PBEsol. Its other charges were started only there, and on another site its levels may differ. Of the six sites that F has, only three were calculated.", "Aligned by the mean electrostatic potential, HSE06's valence-band top lies 1.13 eV below r²SCAN+rVV10's, and its conduction-band bottom 0.50 eV above r²SCAN+rVV10's, whose gap is 5.61 eV with the supercell's settings. These values leave out spin–orbit coupling, which hardly changes the ground state's gap. Unless it is said below, a deep level stays put while those edges move, so its depth changes by that edge's shift.", "At a charge of +1, its nearest Sb (at first 1.95 Å away) moves about 0.35 Å outwards. At a charge of 0, with one unpaired electron and 52% of the atoms' spin on one Sb and one F, its nearest Sb (at first 1.95 Å away) moves about 0.3 Å outwards. At a charge of −1, its nearest Sb (at first 1.95 Å away) moves about 0.45 Å inwards.", "At a charge of 0 the defect can capture a hole from the valence-band top, which frees 5.12 eV. The atoms then move, by 4.4 amu^½ Å in mass-weighted distance, and give 1.63 eV to phonons, so the emission peaks at 3.49 eV. Of that relaxation, 0.55 eV is the correction for the cell's size, mostly for the ions' polarisation beyond it. The motion and its forces are only those within the cell. By the forces that set off that motion, the phonons' mean energy is 58 meV, and so the Huang–Rhys factor is 28. That makes the band 0.72 eV wide at half its height in the cold, and 0.80 eV at 300 K. The two states' parabolas cross 1.9 eV up, which is the classical barrier to capture without light. Any error in HSE06's gap passes into these energies. Stiff modes rule the phonons' mean energy, so the Huang–Rhys factor is a lower bound. The hole is taken from its band's edge, though by this method it first traps itself in this crystal, by 1.61 eV, which would lower the zero-phonon line by as much. In our tests in GaN, this method's emission peaks were 0.15 to 0.9 eV too low.", "A separate search, for the crystal's doping limits, found this defect lower, with a formation energy at the valence-band top of 5.89 eV at a charge of −1, though perhaps on another site. So a stable charge or a level may be missing or wrong here.", "F₂ is taken as no richer than at 1000 K and 1 bar, and all else is at 0 K. With the Fermi level less than 2.93 eV above the valence-band top its energy is below zero, so it would form until it had pushed the Fermi level back.", "The charge 0 is stable by only 0.02 eV, which is within this method's error, so it may not be stable at all. HSE06 often makes so wide a gap too narrow, by a few tenths of an eV or, in the widest, by over 2 eV, so levels may lie further from one edge or both than is given, and one just inside the true gap may be missed. The edges' error also passes into the formation energies of charged states, and of those with a shallow or localised carrier.", "The remaining notes are on the crystal's structure and ground state.", "The crystal's relaxation moved far from the starting structure."]}, "run_times": {"this_property": ["Our DFT code, r²SCAN single point (15 atoms, 48 k-points): 12 s on 4 vCPUs (AMD EPYC).", "Our DFT code, r²SCAN single point (15 atoms, 216 k-points): 10 s on 16 vCPUs (AMD EPYC).", "Our DFT code, r²SCAN single point with band energies (15 atoms, 48 k-points, bands at 175 k-points): 14 s on 16 vCPUs (AMD EPYC).", "Our DFT code, r²SCAN single point with band energies (15 atoms, 48 k-points, bands at 15 k-points): 13 s on 4 vCPUs (AMD EPYC).", "Our DFT code, HSE06 single point with band energies (15 atoms, 32 k-points, bands at 3 k-points): 63 s on 16 vCPUs (AMD EPYC).", "Our DFT code, r²SCAN single point with band energies (15 atoms, 96 k-points, bands at 4 k-points): 14 s on 4 vCPUs (AMD EPYC).", "Our DFT code, r²SCAN DFPT Γ-point phonons, permittivity and Born charges with their ground state (15 atoms, 48 k-points, further k-points of its own for the field's response): 33 s on 16 vCPUs (Intel Xeon).", "pydefect, finite-size charge corrections, 8 runs: 2 s each on 4 vCPUs, summing to 16 s.", "Its runs, timed or not, include those on the perfect crystal, and any on an element, but not those behind its hull of competing phases."]}}